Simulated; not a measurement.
{"formula": "TmCuS2", "space_group": "Pnma", "property": "relaxed structure and formation energy", "method": {"name": "r²SCAN", "program": "our DFT code", "known_error": "On compounds of trivalent lanthanides with 4f in the core in our tests, it missed measured volumes by 1.5% and five formation enthalpies by 0.1 eV per atom on average. Its competing phases and elements may have used one too. Put on one zero, their energies agreed within 0.13 meV per atom in nine of ten, but about one magnetic run in fifty ended in another state."}, "notes": ["A learned potential took the relaxation's first steps, and DFT finished it. No distortion of lower symmetry was looked for, except any that an order of spins or orbitals brings, so the crystal may be unstable against one.", "The hull is built from a list of measured and predicted phases of these elements, in the same method. Most of those were relaxed by a learned potential and then loosely by DFT, which in a few left the potential's cell as it was.", "A label such as S1 counts that element's sites, in the structure's order.", "Tm is calculated as trivalent, with its 4f electrons held in the core, so their moment and levels are left out. Its PAW file is pslibrary's, regenerated with an added f projector that was set by agreement with VASP.", "Holding 4f in the core leaves false steps in formation energy from one lanthanide to the next. The energy above the hull mostly cancels these steps. A frozen 4f shell overstates the lanthanides' contraction. In our r²SCAN tests against measured cells, insulators' volumes were typically 2% too large with Pr or Nd and 1 to 2% too small with Dy to Tm, against 0.5% too large with Y, La or Lu. Tm's empty 4f level may really lie below the conduction band, and narrow the gap.", "r²SCAN puts Cu's and Ag's filled d levels too high, so such a compound's gap is typically 0.6 to 1.1 eV too narrow, and can close."], "values": {"formation_energy_eV_per_atom": -1.611, "energy_above_hull_meV_per_atom": 0, "band_gap_eV": 1.94, "gap_is_direct": false, "least_direct_gap_eV": 2.03, "density_g_per_cm3": 6.17, "volume_Å3_per_atom": 19.94, "magnetic_order_without_4f_moments": "none", "dimensions_of_bonding": 3, "is_polar": false, "nearest_neighbours_Å": {"Cu–S": 2.29, "Tm–S": 2.62}, "neighbours": {"Tm": "6 S at 2.62 to 2.76 Å and 3 Cu (2 at 3.27 and 1 at 3.34 Å) [TmS₆ octahedron, angles 85 to 96°]", "Cu": "4 S (1 at 2.29, 1 at 2.34 and 2 at 2.40 Å), 2 Cu at 2.72 Å and 3 Tm (2 at 3.27 and 1 at 3.34 Å) [CuS₄ tetrahedron, angles 107 to 114°]", "S1": "1 Cu at 2.29 Å and 3 Tm (2 at 2.62 and 1 at 2.67 Å)", "S2": "3 Cu (1 at 2.34 and 2 at 2.40 Å) and 3 Tm (1 at 2.75 and 2 at 2.76 Å)"}, "shortest_distances_of_other_pairs_Å": {"Tm–Tm": 3.9}, "lowest_mixture_of_other_formulas": [{"formula": "TmCu3S3", "space_group": "R-3", "share_of_atoms": 0.583, "formation_energy_eV_per_atom": -1.015, "structure_is_from": "the Materials Project"}, {"formula": "Tm2S3", "space_group": "Ia-3", "share_of_atoms": 0.417, "formation_energy_eV_per_atom": -2.407, "structure_is_from": "the Materials Project"}], "energy_above_that_mixture_meV_per_atom": -16}, "measured": ["Measured at an unlisted temperature: a = 13.257 Å, b = 3.938 Å and c = 6.253 Å (Zeitschrift für Naturforschung B 62, 15, 2007; COD 7221519). The relaxed volume is 2.2% smaller. In the measured cell, the relaxed fractional coordinates put every atom within 0.15 Å of its measured place.", "Measured: volume 20.40 Å³/atom (diffraction)."], "structure": {"cell": {"a": 13.209, "b": 3.896, "c": 6.201}, "sites": [["Tm", "4c", 0.1341, 0.25, -0.0004], ["Cu", "4c", 0.455, 0.25, 0.1201], ["S", "4c", 0.2948, 0.25, 0.2607], ["S", "4c", 0.4601, 0.25, 0.7425]], "relaxed_in": "r²SCAN", "before_relaxation": {"source": "a measured one from the Crystallography Open Database", "space_group": "Pnma", "cell": {"a": 13.257, "b": 3.938, "c": 6.253}, "sites": [["Tm", "4c", 0.1347, 0.25, 0.0063], ["Cu", "4c", 0.4456, 0.25, 0.1079], ["S", "4c", 0.2917, 0.25, 0.2713], ["S", "4c", 0.4611, 0.25, 0.7393]]}}, "notes_on_the_results": {"notes": ["Through its 6 S, Tm shares edges with 4 Tm and 3 Cu, and corners with 4 Tm (Tm–S–Tm 129°) and 6 Cu. Through its 4 S, Cu shares edges with 3 Tm and 2 Cu, and corners with 6 Tm and 2 Cu (Cu–S–Cu 108°).", "The formation energy is relative to hcp Tm (taken without spin, though weak 5d moments would lower that metal by about 25 meV per atom in r²SCAN with 4f frozen), fcc Cu and orthorhombic S₈.", "Another structure of this formula, one built by analogy with a form of LuCuS₂, in space group P3m1, lies 1 meV per atom below the crystal, which counts as a tie, and its volume is about 2% smaller.", "The relaxed crystal is itself among the listed phases, one from the Materials Project, and the Materials Project or the COD lists a sample in its space group.", "No moments survive from a start with parallel spins.", "The band gap is indirect, from Γ to a point near k = (0, 0, 0.3). The least direct gap lies at Γ. Here k is in the reciprocal axes of the conventional cell."]}, "run_times": {"relaxation_and_ground_state": ["Our DFT code, r²SCAN single point, 2 runs (16 atoms): 21 s (30 k-points, spin-polarised) and 21 s (112 k-points) on 4 vCPUs (AMD EPYC).", "Our DFT code, r²SCAN relaxation (16 atoms, 30 k-points, 5 steps): 16 s on 4 vCPUs (AMD EPYC).", "Our DFT code, r²SCAN single point with band energies (16 atoms, 30 k-points, bands at 57 k-points): 9 s on 16 vCPUs (AMD EPYC).", "Our DFT code, r²SCAN single point with band energies (16 atoms, 30 k-points, bands at 17 k-points): 13 s on 4 vCPUs (AMD EPYC).", "Together these used 7.1 vCPU-minutes."]}}